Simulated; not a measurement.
{"formula": "Sr8As5P", "space_group": "I-4", "property": "band gap", "method": {"name": "HSE06, without phonons or spin–orbit coupling", "program": "dft", "known_error": "In our tests HSE06 closed several narrow gaps, of up to 0.3 eV, and an optical one of 0.75 eV. A zero can also be false where the real crystal has a lower symmetry."}, "values": {"band_gap_eV": 0.0}, "structure": {"cell": {"a": 9.372, "c": 9.395}, "sites": [["Sr", "8g", 0.069, 0.1838, 0.3043], ["Sr", "8g", 0.0705, 0.3218, 0.9471], ["As", "2a", 0, 0, 0], ["As", "8g", 0.1245, 0.2505, 0.6257], ["P", "2c", 0, 0.5, 0.25]], "relaxed_in": "r²SCAN+rVV10", "starting_structure": "a calculated one from the Alexandria database"}, "ground_state": {"method": "r²SCAN+rVV10", "program": "dft", "energy_above_hull_meV_per_atom": 49, "band_gap_eV": 0.0, "magnetic_order": "none"}, "notes_on_the_results": {"notes": ["The remaining notes are on the crystal's structure and ground state.", "The ground state's Fermi level lies about 0.5 eV below a gap of about 1.9 eV, with 2 holes between them for every 14 atoms."]}, "run_times": {"this_property": ["HSE06 single point with band energies (14 atoms, 32 k-points, bands at 3 k-points): 33 s on 16 vCPUs (AMD EPYC)."]}}